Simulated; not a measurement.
{"formula": "SrAg2As2", "space_group": "I4/mmm", "property": "plasma frequency and Fermi velocity", "method": {"name": "r²SCAN", "program": "The DFT code and BoltzTraP2 26.3.1", "known_error": "In our tests on 28 metals, its plasma frequencies missed the measured ones by 13% in the median and were mostly too high, most of all in the magnets Fe and FeSn, at 1.7 and 2.6 times the measured."}, "notes": ["BoltzTraP2 interpolated the bands from 180 irreducible k-points. The sums over the Fermi surface are at 300 K, without spin–orbit coupling. The plasma frequency is Drude's, unscreened. All electrons are taken to have one mean free path λ, which isn't calculated. Correlations that make electrons heavier are left out."], "structure": {"cell": {"a": 4.382, "c": 11.584}, "sites": [["Sr", "2a", 0, 0, 0], ["Ag", "4d", 0, 0.5, 0.25], ["As", "4e", 0, 0, 0.3888]], "relaxed_in": "r²SCAN", "starting_structure": "a calculated one from the Alexandria database"}, "values": {"plasma_frequency_eV": 3.03, "rms_fermi_velocity_1e5_m_per_s": 4.66, "resistivity_times_mean_free_path_1e-16_ohm_m2": 28.0, "lowest_plasma_frequency_eV": 3.03, "highest_plasma_frequency_eV": 3.04, "resistivity_times_mean_free_path_along_best_axis_1e-16_ohm_m2": 24.5, "resistivity_times_mean_free_path_along_worst_axis_1e-16_ohm_m2": 30.1}, "ground_state": {"method": "r²SCAN", "program": "dft", "energy_above_hull_meV_per_atom": 41, "magnetic_order": "none"}, "notes_on_the_results": {"notes": ["The plasma frequency is 3.03 eV in the ab plane and 3.04 along c, with a root mean square of 3.03. On their own k-mesh, these sums have 0.36 states per eV and atom at the Fermi level.", "The resistivity times λ is 30.1 × 10⁻¹⁶ Ω m² in the ab plane and 24.5 along c, with a harmonic mean of 28.0."]}, "run_times": {"this_property": ["r²SCAN single point with band energies, 3 runs (5 atoms, 400 k-points): from 17 s (bands at 87 k-points) to 32 s (bands at 320 k-points) on 4 vCPUs (AMD EPYC), summing to 74 s.", "BoltzTraP2, band interpolation and Boltzmann transport, 2 runs (5 atoms, 3 bands): 6 s (87 irreducible k-points) and 6 s (180 irreducible k-points) on 4 vCPUs (AMD EPYC).", "Together these used 5.7 vCPU-minutes."]}}